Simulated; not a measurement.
{"formula": "SrZnMnF6", "space_group": "P312", "property": "piezoelectric response", "method": {"name": "r²SCAN+U (U = 1.7 eV on Mn), from the Berry phases and stresses of strained cells, the Born charges and the vibrations at Γ, at 0 K, with those charges from Berry phases, and with the electronic permittivity in HSE06, in its magnetic order", "program": "dft", "known_error": "In our tests of r²SCAN on three crystals like wurtzite, d₃₃ was 2 to 20% from the measured one, and a soft crystal's coefficients, or those whose electrons' and atoms' parts largely cancel, can be much further off; none of those tests was on a magnet."}, "notes": ["Perturbation theory here doesn't take r²SCAN with spin, so the electronic permittivity, on which k² and g rest in part, is HSE06's. In our tests HSE06's electronic permittivity was 5% below the measured one in MnO, and 7 to 25% below PBEsol+U's in four oxides.", "The coefficients are the independent ones of one domain, in Voigt's notation, with x along a and y in the plane of a and b. e is for a held strain, and d for a free crystal. Both change sign in the inverted crystal.", "The remaining notes are on the crystal's structure and ground state.", "In our tests on five chlorides and bromides, the gap in r²SCAN with a U was up to 1.5 eV too narrow. We have tested no fluoride, whose gap may be several eV too narrow.", "r²SCAN+U can choose the wrong magnetic order, or give one to a crystal that really has none."], "caution": "Some of these results are doubtful; see the notes after them.", "structure": {"cell": {"a": 5.428, "c": 5.188}, "sites": [["Sr", "1a", 0, 0, 0], ["Zn", "1d", "1/3", "2/3", 0.5], ["Mn", "1f", "2/3", "1/3", 0.5], ["F", "6l", 0.0114, 0.3654, 0.283]], "relaxed_in": "r²SCAN+U (U = 1.7 eV on Mn)", "starting_structure": "a calculated one from the Alexandria database"}, "values": {"largest_longitudinal_e_C_per_m2": 0.07, "largest_longitudinal_d_pC_per_N": 1.6, "largest_shear_d_pC_per_N": 3.2, "size_of_hydrostatic_d_pC_per_N": 0.0, "largest_longitudinal_g_mV_m_per_N": 26.0, "largest_thickness_coupling_k2_percent": 0.1, "largest_shear_thickness_coupling_k2_percent": 0.3, "largest_clamped_film_e31f_C_per_m2": 0.11, "largest_harvesting_figure_GPa": 0.2, "e_C_per_m2": {"e14": -0.02, "e22": -0.07}, "d_pC_per_N": {"d14": 0.4, "d22": -1.6}, "elastic_constants_GPa": {"C11": 109, "C12": 64.0, "C13": 57.4, "C33": 77.0, "C44": 36.8, "C15": 10.8}}, "ground_state": {"method": "r²SCAN+U", "program": "dft", "energy_above_hull_meV_per_atom": 27, "magnetic_order": "ferromagnetic", "kind_of_order_is_decided_in_this_method": false}, "notes_on_the_results": {"notes": ["The longitudinal e is largest in size along the lattice's [1 −1 0], at −0.07 C/m². Of that, 0.00 comes from the electrons with the atoms held, and −0.07 from the atoms' shifts, which follow the vibration at 120 cm⁻¹ (92% F, by kinetic energy).", "A plate's most nearly longitudinal thickness vibration has a coupling k² of up to 0.1%, with the plate's normal along the lattice's [1 −1 0]. Along it, the static permittivity with the cell held is 6.9, and the stiffness against stretching is 109 GPa. A shear thickness vibration's k² is up to 0.3%, with the normal along (x, y, z) = (1.00, 0.00, 0.07). Its motion is along (x, y, z) = (0.00, 1.00, 0.00), with an e of 0.07 C/m² in size and a stiffness at zero field of 21.2 GPa. The static permittivity along that normal is 6.9.", "In a film that its substrate holds in the plane, the transverse coefficient e₃₁,f, which is the charge on its faces for a stretch in the plane, is up to 0.11 C/m² in size, with the film's normal along the lattice's [1 −1 0]. With that normal, e₃₁,f is +0.11 C/m² for a stretch along (x, y, z) = (0.49, 0.85, −0.17), against +0.03 for one across that. Of the +0.11, −0.01 comes from the electrons with the atoms held, and +0.12 from the atoms' shifts, to which the vibration at 120 cm⁻¹ (92% F, by kinetic energy) gives +0.11. The harvesting figure e₃₁,f²/ε is up to 0.20 GPa, with the normal along the lattice's [1 −1 0], where the film's relative permittivity is 6.9.", "In size, the largest longitudinal d is 1.6 pC/N, along the lattice's [1 −1 0]. The largest voltage coefficient g of a plate with electrodes on its faces, which is d over the free crystal's permittivity, both along its normal, is 26.0 mV m/N, along the lattice's [1 −1 0]. The largest shear coefficient of any cut is 3.2 pC/N in size, with the field along (x, y, z) = (1.00, 0.00, 0.06), and the shear in a plane that contains the field. The crystal isn't polar, so an equal pressure on all sides gives no polarisation.", "No total e here reaches 0.1 C/m², and two programs' values can differ by 0.02 C/m², so e and the figures that follow from it are rough.", "For comparison, the crystal was relaxed again and calculated wholly in PBEsol, with a U of 3.9 eV on Mn. Its volume there is 0.3% smaller. Its gap on the k-mesh is then 3.51 eV. That gives a largest longitudinal e of 0.06 C/m² and d of 1.4 pC/N. That relaxation, and any run in PBEsol with phonons or Berry phases, count in this record's times, but not in its values.", "The remaining notes are on the crystal's structure and ground state.", "The magnetic order is undecided, since the lowest states are too close to rank with confidence.", "The gap depends on the order: in r²SCAN+U and on the same k-points, another state, with opposed spins and no net moment, has a gap that is 0.17 eV wider."]}, "run_times": {"this_property": ["r²SCAN+U finite-difference Γ-point phonons with their ground state (9 atoms, 81 k-points, spin-polarised): 33 s on 16 vCPUs (AMD EPYC).", "r²SCAN+U single point with Berry-phase polarisation, 15 runs (9 atoms, 5×5×5 k-mesh, spin-polarised): 9 to 26 s each on 4 vCPUs (AMD EPYC), summing to 5.3 min.", "HSE06 single point (9 atoms, 3×3×3 k-mesh, spin-polarised): 16 s on 16 vCPUs (AMD EPYC).", "HSE06 DFPT permittivity and Born charges with their ground state (9 atoms, 3×3×3 k-mesh, further k-points of its own for the field's response, spin-polarised): 1.7 min on 16 vCPUs (AMD EPYC).", "PBEsol+U single point, 2 runs (9 atoms, spin-polarised): 8 s (81 k-points) and 14 s (7×7×7 k-mesh) on 4 vCPUs (AMD EPYC).", "PBEsol+U relaxation (9 atoms, 81 k-points, spin-polarised, 5 steps): 16 s on 4 vCPUs (AMD EPYC).", "PBEsol+U single point with band energies, 3 runs (9 atoms, 7×7×7 k-mesh, spin-polarised): from 16 s (bands at 12 k-points) to 22 s (bands at 66 k-points) on 4 vCPUs (AMD EPYC), summing to 56 s.", "PBEsol+U DFPT Γ-point phonons, permittivity and Born charges with their ground state (9 atoms, 81 k-points, further k-points of its own for the field's response, spin-polarised): 25 s on 16 vCPUs (AMD EPYC).", "PBEsol+U single point with Berry-phase polarisation, 5 runs (9 atoms, 5×5×5 k-mesh, spin-polarised): 9 to 18 s each on 4 vCPUs (AMD EPYC), summing to 71 s.", "Together these used 79 vCPU-minutes."]}}